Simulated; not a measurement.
{"formula": "Hg2IrF8", "space_group": "C2/m", "property": "Mössbauer parameters", "of": {"nucleus": "193Ir"}, "method": {"name": "r²SCAN", "program": "dft", "known_error": "These runs use the DFT code's usual PAW data, as the ground state did."}, "notes": ["The hyperfine field rests on the calculated magnetic order, leaves out its orbital and dipolar parts, which can be as large, and isn't given as a value. It has hardly been tested at this nucleus, and may be several times off.", "Spin–orbit coupling is left out, which can move the gradients at and beside Hg and Ir. In our tests it moved some heavy elements' by next to nothing, and Bi's in Bi₂Se₃ by over half.", "The gradients are those of the magnetic state, whose order, uneven filling of the orbitals or slight distortion can give a site a gradient or an asymmetry that the structure's symmetry forbids.", "The gradient at Ir depends on how its open d shell is filled, which spin–orbit coupling, left out here, can change. In our tests on four salts of Fe with nearly degenerate d orbitals, the splittings were mostly 1.6 to 3 times too large.", "The remaining notes are on the crystal's structure and ground state.", "The magnetic orders were compared without spin–orbit coupling, which is strong on Ir, and can change which is lowest.", "r²SCAN can choose the wrong magnetic order, or give one to a crystal that really has none."], "caution": "The crystal's structure or ground state is in some doubt; see the notes after the results.", "values": {"sites": {"Ir": {"isomer_shift_mm_per_s": -1.73, "quadrupole_splitting_mm_per_s": -6.67, "Vzz_1e21_V_per_m2": -41.6, "asymmetry": 0.49, "Vzz_axis": "along b", "contact_hyperfine_field_T": null}}}, "structure": {"cell": {"a": 9.57, "b": 7.445, "c": 4.633, "beta": 109.65}, "sites": [["Hg", "4i", 0.3431, 0, 0.6385], ["Ir", "2a", 0, 0, 0], ["F", "4i", 0.121, 0, 0.7455], ["F", "4i", 0.41, 0, 0.1897], ["F", "8j", 0.1398, 0.1737, 0.2583]], "relaxed_in": "r²SCAN", "starting_structure": "a calculated one from the Alexandria database"}, "ground_state": {"method": "r²SCAN", "program": "dft", "energy_above_hull_meV_per_atom": 2, "magnetic_order": "ferromagnetic", "kind_of_order_is_decided_in_this_method": false}, "notes_on_the_results": {"notes": ["The parameters are for atoms at rest. Velocities are for the γ ray of 73 keV. The splitting has the sign of eQVzz, for the ground level's tabulated quadrupole moment Q of +751 mb (Stone, IAEA, INDC(NDS)-0833, 2021).", "At Ir the calculation gives a contact hyperfine field of −48.6 T, counted as positive along the crystal's net spin moment.", "The isomer shift is against Ir metal, from the density at the nucleus by a straight line that is fitted to the measured shifts of 7 sites. So few sites make the known error itself unsure, and five of them are complex ions, which we calculated in salts of our own choice.", "The remaining notes are on the crystal's structure and ground state.", "The magnetic order is undecided, since the lowest states are too close to rank with confidence.", "Without a U, the gap in r²SCAN of a compound with moments on an open d shell can be several times too narrow.", "We don't give the band gap with spin–orbit coupling, which is in doubt."]}, "run_times": {"this_property": ["r²SCAN single point with electric field gradients (11 atoms, 256 k-points, spin-polarised): 3.1 min on 4 vCPUs (Intel Xeon)."]}}